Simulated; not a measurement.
{"formula": "Y4Sc2C3S3", "space_group": "C2/c", "property": "elastic stiffness", "method": {"name": "r²SCAN, from the stresses under strains of about 1% with the atoms relaxed, at 0 K", "program": "dft", "known_error": "In our tests of r²SCAN on semiconductors and insulators without moments, the bulk modulus was typically 6% from the measured one (167 crystals), and the shear modulus 4%, mostly too high (57). The strained cells have tetrahedra with Blöchl's correction."}, "notes": ["The constants are the independent ones, in Voigt's notation, with x along a and y in the plane of a and b.", "The first three moduli are a polycrystal's, as Hill's means of Reuss's and Voigt's bounds, and they give the sound speeds and the Debye temperature. The hydrostatic bulk modulus is a single crystal's, in the limit of zero pressure. The minimum conductivity is Cahill's estimate of what vibrations alone would carry in the same solid fully disordered, at high temperature, and isn't the crystal's.", "An elastically stable crystal can still have unstable vibrations."], "caution": "The crystal's structure or ground state is in some doubt; see the notes after the results.", "structure": {"cell": {"a": 10.874, "b": 6.277, "c": 13.126, "beta": 105.95}, "sites": [["Y", "8f", 0.1188, 0.0842, 0.1061], ["Y", "8f", 0.215, 0.0822, 0.3939], ["Sc", "8f", 0.0496, 0.4181, 0.9029], ["C", "4c", 0.25, 0.25, 0], ["C", "8f", 0.079, 0.2631, 0.5], ["S", "4e", 0, 0.9007, 0.25], ["S", "8f", 0.159, 0.4242, 0.2503]], "relaxed_in": "r²SCAN", "starting_structure": "a calculated one from the Open Quantum Materials Database"}, "values": {"bulk_modulus_GPa": 115, "shear_modulus_GPa": 79.6, "young_modulus_GPa": 194, "poisson_ratio": 0.22, "elastically_stable": true, "elastic_constants_GPa": {"C11": 225, "C12": 64.4, "C13": 53.1, "C22": 226, "C23": 52.4, "C33": 242, "C44": 72.2, "C55": 72.8, "C66": 80.0, "C15": -0.3, "C25": -0.2, "C35": 0.4, "C46": -0.1}, "density_g_per_cm3": 4.45, "hydrostatic_bulk_modulus_GPa": 115, "bulk_modulus_bounds_GPa": [115, 115], "shear_modulus_bounds_GPa": [79.2, 79.9], "universal_anisotropy_index": 0.04, "bulk_over_shear_modulus": 1.44, "young_moduli_along_x_y_z_GPa": [200, 202, 223], "linear_compressibilities_along_x_y_z_per_TPa": [2.94, 2.92, 2.85], "longitudinal_sound_speed_km_per_s": 7.04, "transverse_sound_speed_km_per_s": 4.23, "mean_sound_speed_km_per_s": 4.67, "debye_temperature_K": 532, "minimum_lattice_thermal_conductivity_W_per_m_K": 1.3}, "ground_state": {"method": "r²SCAN", "program": "dft", "energy_above_hull_meV_per_atom": 51, "magnetic_order": "none"}, "notes_on_the_results": {"notes": ["The remaining notes are on the crystal's structure and ground state.", "In r²SCAN, a gap as narrow as this crystal's is often half the real one, or less."]}, "run_times": {"this_property": ["r²SCAN relaxation in a fixed cell for the elastic constants, 8 runs (24 atoms, 605 k-points): from 32 s to 2.8 min (both of those: 4 steps) on 16 vCPUs, summing to 12 min."]}}